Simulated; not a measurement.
{"formula": "Ti5Mn7", "space_group": "P-3m1", "property": "magnetic moments under pressure", "method": {"name": "r²SCAN, from cells of slightly less and more volume with the shape and atoms relaxed, at 0 K", "program": "dft", "known_error": "In our tests of r²SCAN on three strongly magnetic metals, the net moment's fall with pressure was within 12% of the measured one in two of them, but three times too small in YFe₂, and in 29 crystals whose d ln m/d ln V was 1 or more, another meta-GGA found no magnetic order in half, and typically differed by a factor of two in the rest."}, "notes": ["r²SCAN can give V, Cr or Mn moments that are too large, or that the real metal lacks, and may then make it far too soft. In one test, on ten metals in which a third or more of the atoms were of those elements and had at least 1 μB, three bulk moduli were 24 to 43% below the measured ones, and the rest within 18%.", "The remaining notes are on the crystal's structure and ground state.", "r²SCAN can give a metal moments that are too large, or that the real one lacks, and can choose the wrong order."], "values": {"log_moment_slope_with_log_volume": 2.72, "hydrostatic_bulk_modulus_GPa": 62.9}, "structure": {"cell": {"a": 5.081, "c": 7.693}, "sites": [["Ti", "1a", 0, 0, 0], ["Ti", "2d", "1/3", "2/3", 0.0647], ["Ti", "2d", "1/3", "2/3", 0.4388], ["Mn", "1b", 0, 0, 0.5], ["Mn", "6i", 0.1721, 0.8279, 0.7408]], "relaxed_in": "r²SCAN", "starting_structure": "a calculated one from the Materials Project"}, "ground_state": {"method": "r²SCAN", "program": "dft", "energy_above_hull_meV_per_atom": 33, "magnetic_order": "ferrimagnetic"}, "notes_on_the_results": {"notes": ["With 2% less and more volume (steps of 0.02 in ln V), and the shape and atoms relaxed, in the same magnetic order, the pressure changes by +1.45 and −1.07 GPa, which is a bulk modulus of 62.9 GPa. Each 1% of volume changes a by 0.33% and c by 0.33%.", "The integral of the spin density's size, which is 2.15 μB per atom, changes by −5.30% when squeezed and by +5.58% when stretched, so d ln m/d ln V is 2.72. The net moment changes by −0.168 and +0.190 μB per formula unit."]}, "run_times": {"this_property": ["r²SCAN relaxation in a fixed cell, 5 runs (12 atoms, 700 k-points, spin-polarised): from 26 s to 61 s (both of those: 3 steps) on 16 vCPUs, summing to 3.1 min."]}}